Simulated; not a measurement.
{"formula": "BeGeSb2", "space_group": "I-42d", "property": "surface energy and band edges", "of": {"face": "(1 0 1)", "terminations": ["half a plane of Sb, with Be at 0.65 Å beneath it as cut", "half a plane of Sb, with Be at 0.65 Å beneath it as cut"]}, "method": {"name": "r²SCAN+rVV10 on a slab, with HSE06 for the band edges that are marked so", "program": "dft", "known_error": "In our tests on ten faces, ionisation energies were on average 0.4 eV off in HSE06 and 0.8 in r²SCAN, and up to 1.1 and 1.7 too low (MgO), and seven faces' affinities 0.3 and 0.4 eV off on average, and up to 0.9 and 1.2; the surface energy is untested."}, "notes": ["The band edges given are the crystal's own.", "The surface stress is rough: in our test on one face of a metal, it went from 0.8 to 1.9 N/m with the mesh and the thickness.", "The cut leaves half of one plane on each side, and a face that ends in a whole plane can have very different values.", "The cut breaks 7.8 Be–Sb (2.44 Å) and 2.6 Ge–Sb (2.64 Å) bonds per nm², for the two new faces together.", "The slab's two sides end in the same planes, but their atoms may lie differently, so its energy and stress are their means, and any pair of numbers has one for each.", "The slab is bare and stoichiometric. A learned potential (PET-OMat) chose its cut and starting positions, from which r²SCAN+rVV10 relaxed it, with its middle held. A reconstruction may have been missed.", "The remaining notes are on the crystal's structure and ground state.", "With spin–orbit coupling a gap in r²SCAN+rVV10 is usually too narrow, so it needn't be nearer the real one than the gap without."], "caution": "Some of these results are doubtful; see the notes after them.", "structure": {"cell": {"a": 5.845, "c": 11.744}, "sites": [["Be", "4a", 0, 0, 0], ["Ge", "4b", 0, 0, 0.5], ["Sb", "8d", 0.22, 0.25, 0.125]], "relaxed_in": "r²SCAN+rVV10", "starting_structure": "a calculated one from the Alexandria database", "slab": {"atoms": 64, "thickness_A": 20.9, "surface_cell": {"a": 7.18, "b": 10.95, "gamma": 102.8}}}, "values": {"mean_surface_energy_J_per_m2": 0.92, "ionisation_energy_eV": [4.33, 4.33], "electron_affinity_eV": [4.16, 4.16], "ionisation_energy_hse06_eV": [4.42, 4.44], "electron_affinity_hse06_eV": [3.91, 3.93], "work_function_eV": [4.45, 4.44], "mean_tensile_surface_stress_averaged_over_directions_N_per_m": 2.2, "outer_atoms_move_out_from_slab_middle_A": [{"Sb": -0.11}, {"Sb": -0.04}]}, "ground_state": {"method": "r²SCAN+rVV10", "program": "dft", "energy_above_hull_meV_per_atom": 15, "magnetic_order": "none"}, "notes_on_the_results": {"notes": ["Relaxing forms new Be–Ge bonds of 2.47 Å.", "It moves Be atoms by up to 1.2 Å, so the values are of a face that has rearranged, and may no longer end as it was cut.", "The slab has next to no gap, because its faces have states of their own or charge passes between them. Moments or a larger reconstruction could open a gap and lower the energy.", "In the slab's middle the Fermi level lies 0.1 eV under the crystal's gap. In a thick crystal, charge would pass between the face and the inside and bend the bands, so the ionisation energy and the affinity may be too low by about as much.", "HSE06 was run on a mesh that is coarse for a slab with no gap, so its band edges are less sure.", "The values leave out spin–orbit coupling, which takes the crystal's gap from 0.17 to 0.00 eV, and can move both band edges. If it inverts the bands, the real face may have states that cross the gap.", "Another cut of this face gives 0.99 J/m², as the mean of its two sides.", "Another cut of this face gives 0.92 J/m².", "The remaining notes are on the crystal's structure and ground state.", "In r²SCAN+rVV10, a gap as narrow as this crystal's is often half the real one, or less."]}, "run_times": {"this_property": ["The learned potential PET-OMat, first guess at the structure, which DFT may not use (8 atoms): 12 s on 4 vCPUs (AMD EPYC).", "The learned potential PET-OMat, screening and relaxations of candidate slabs, 4 runs (at most 128 atoms): from 40 s (1 face) to 4.9 min (13 faces) on 16 vCPUs (AMD EPYC), summing to 7.7 min.", "r²SCAN+rVV10 single point, 26 runs: from 14 s (16 atoms, 84 k-points) to 3.0 min (64 atoms, 40 k-points, cell with vacuum) on 16 vCPUs (AMD EPYC), summing to 24 min.", "r²SCAN+rVV10 single point, 5 runs: from 14 s (8 atoms, 150 k-points) to 31 s (16 atoms, 105 k-points) on 4 vCPUs (AMD EPYC), summing to 2.0 min.", "r²SCAN+rVV10 single point, 2 runs (8 atoms): 56 s (1,024 k-points) and 1.9 min (1,120 k-points) on 4 vCPUs.", "r²SCAN+rVV10 single point (24 atoms, 64 k-points, cell with vacuum): 44 s on 16 vCPUs (AMD EPYC).", "r²SCAN+rVV10 relaxation in a fixed cell, 11 runs (cell with vacuum): from 25 s (24 atoms, 16 k-points, 5 steps) to 3.7 min (64 atoms, 24 k-points, 4 steps) on 16 vCPUs (AMD EPYC), summing to 15 min.", "r²SCAN+rVV10 single point with band energies, 3 runs (64 atoms, cell with vacuum): from 2.3 min (15 k-points, bands at 18 k-points) to 3.4 min (40 k-points, bands at 17 k-points) on 16 vCPUs (AMD EPYC), summing to 8.1 min.", "r²SCAN+rVV10 single point with band energies, 2 runs (8 atoms, bands at 1 k-point): 7 s (75 k-points) and 10 s (5×5×5 k-mesh) on 4 vCPUs (AMD EPYC).", "HSE06 single point with band energies, 2 runs (8 atoms, 75 k-points): 16 s (bands at 2 k-points) and 23 s (bands at 3 k-points) on 16 vCPUs (AMD EPYC).", "HSE06 single point, 5 runs (cell with vacuum): from 68 s (24 atoms, 9 k-points) to 4.0 min (48 atoms, 6 k-points) on 16 vCPUs (AMD EPYC), summing to 12 min.", "r²SCAN+rVV10 relaxation in a fixed cell (24 atoms, 16 k-points, cell with vacuum, 4 steps): 1.8 min on 4 vCPUs (Intel Xeon 6975P-C).", "r²SCAN+rVV10 relaxation in a fixed cell (24 atoms, 36 k-points, cell with vacuum, 4 steps): 5 s on one H100 GPU.", "Together these used 19 vCPU-hours and 5 s of an H100.", "These runs were for 7 cuts of its faces together."]}}